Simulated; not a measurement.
{"formula": "Rb2Tl2PbCl6", "space_group": "C2/m", "property": "spin–orbit splittings at the band edges", "method": {"name": "r²SCAN with spin–orbit coupling", "program": "dft", "known_error": "In our tests on 11 semiconductors with no atom heavier than tellurium, r²SCAN's split-off energies were typically 5% under the measured ones (in Carrier and Wei, arXiv:cond-mat/0403409), while its gaps are usually too narrow, and its spin splittings have had only one test against measurement (Sakano et al., arXiv:1205.3005)."}, "notes": ["The bands, and so the gap, were made self-consistent with spin–orbit coupling, with no atom moved.", "The crystal has an inversion, which with time reversal keeps every level twofold, so no band's spins are split.", "The ground state's gap with the coupling is from another run, whose band edges were sought in another way.", "Coordinates of k are in the reciprocal axes of the conventional cell.", "The remaining notes are on the crystal's structure and ground state.", "Without spin–orbit coupling, the gap in r²SCAN+rVV10 of a halide of Tl or Pb is typically about 10% too narrow.", "With spin–orbit coupling a gap in r²SCAN+rVV10 is usually too narrow, so it needn't be nearer the real one than the gap without."], "structure": {"cell": {"a": 8.197, "b": 13.264, "c": 7.435, "beta": 110}, "sites": [["Rb", "4g", 0, 0.3446, 0], ["Tl", "4h", 0, 0.1809, 0.5], ["Pb", "2a", 0, 0, 0], ["Cl", "4i", 0.2035, 0, 0.7485], ["Cl", "8j", 0.2243, 0.1563, 0.2286]], "relaxed_in": "r²SCAN+rVV10", "starting_structure": "a calculated one from the Alexandria database"}, "values": {"r²SCAN_gap_without_the_coupling_eV": 3.7, "r²SCAN_gap_with_the_coupling_eV": 3.16, "valence_top_at": "near k = (0, 0.5, 0)", "conduction_bottom_at": "zone-boundary point k = (0, 1, 0)", "valence_spin_splitting_meV": 0, "valence_spin_splitting_coefficient_α_eV_Å": 0, "conduction_spin_splitting_meV": 0, "conduction_spin_splitting_coefficient_α_eV_Å": 0}, "ground_state": {"method": "r²SCAN+rVV10", "program": "dft", "energy_above_hull_meV_per_atom": 58, "magnetic_order": "none"}, "notes_on_the_results": {"notes": ["Without the coupling, neither edge is a threefold level that lies clear of the other bands, so no split-off energy is given."]}, "run_times": {"this_property": ["r²SCAN single point, 2 runs (11 atoms): 9 s (3×3×3 k-mesh) and 28 s (5×5×5 k-mesh) on 4 vCPUs (Intel Xeon).", "r²SCAN single point with band energies (11 atoms, 3×3×3 k-mesh, bands at 76 k-points): 13 s on 16 vCPUs (Intel Xeon).", "r²SCAN single point with band energies (11 atoms, 3×3×3 k-mesh, bands at 24 k-points): 17 s on 4 vCPUs (Intel Xeon).", "r²SCAN+SOC single point with band energies (11 atoms, 3×3×3 k-mesh, with a search for the band edges over many further k-points): 24 s on 16 vCPUs (Intel Xeon).", "Together these used 13 vCPU-minutes."]}}